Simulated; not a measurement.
{"formula": "BaFeN2", "space_group": "C2/c", "property": "magnetic ground state among collinear orders", "method": {"name": "r²SCAN", "program": "dft", "known_error": "On metals of V to Ni other than oxides and halides in our tests, it told rightly whether a magnet has a net moment or is an antiferromagnet in 82 of 96, made strong magnets' net moments 14% too large on average, and gave moments to 13 of 22 that have no magnetic order. Its competing phases and elements may have used any of our builds. Put on one zero, their energies agreed within 0.13 meV per atom in nine of ten, but about one magnetic run in fifty ended in another state."}, "notes": ["The moments are spins alone, and a site's is that within a sphere whose radius is about 0.4 of its atom's shortest bond.", "Plain r²SCAN's moments in the antiferromagnetic metals that we tested were about right where the measured ones are large, but 1 to 2 μB too high where those are about 2 μB or less. Plain r²SCAN also gives moments, small or large, to many metals that have no magnetic order."], "caution": "Some of these results are doubtful; see the notes after them.", "values": {"magnetic_order": "antiferromagnetic", "kind_of_order_is_decided_in_this_method": true, "net_moment_μB_per_formula_unit": 0.0, "site_moments_μB": {"Fe": [2.0, -2.0]}, "list_of_orders": [{"order": "the ground state's order (spins opposed in all of the Fe–Fe pairs at 2.33 Å and none at 5.68 Å)", "energy_meV_per_magnetic_atom": -212}, {"order": "spins opposed in all of the Fe–Fe pairs at 2.33 Å and all at 5.68 Å", "energy_meV_per_magnetic_atom": -211}, {"order": "spins opposed in all of the Fe–Fe pairs at 2.33 Å and half at 5.68 Å", "energy_meV_per_magnetic_atom": -204}, {"order": "spins opposed in half of the Fe–Fe pairs at 2.33 Å and none at 5.68 Å", "energy_meV_per_magnetic_atom": -71}, {"order": "parallel spins (1.3 μB on Fe)", "energy_meV_per_magnetic_atom": 0}]}, "structure": {"cell": {"a": 6.168, "b": 9.686, "c": 4.656, "beta": 109.96}, "sites": [["Ba", "4e", 0, 0.1497, 0.25], ["Fe", "4e", 0, 0.5069, 0.25], ["N", "8f", 0.1937, 0.4127, 0.1003]], "relaxed_in": "r²SCAN", "starting_structure": "a calculated one from the Alexandria database"}, "ground_state": {"method": "r²SCAN", "program": "dft", "energy_above_hull_meV_per_atom": 43}, "notes_on_the_results": {"notes": ["By their coarse meshes of k-points, the list's energies can be several meV off.", "The crystal lies 43 meV per atom above another structure of this formula, one built by analogy with a form of BaMnN₂, in space group Cmce.", "Spins are opposed in all of the Fe–Fe pairs at 2.33 Å. The spins form alternating (1 0 −1) layers, 2.1 Å apart.", "This is the lowest state found from 24 collinear starts. The list's distances and energies, per Fe, are from rougher runs with fewer k-points, on one structure close to the final one. With the two compared states relaxed and with the full k-points, this state lies 78 meV per Fe below parallel spins. The list leaves out further states, from +0.7 up.", "Without a U, r²SCAN may turn an insulating nitride with moments into a metal: in our tests HSE06 opened a gap of over 0.3 eV in 12 of 40 such metals."]}}